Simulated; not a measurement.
{"material": "amorphous Si₂N₂O", "defect": "Al in place of Si", "method": "These results are calculated by density functional theory, in the hybrid HSE06 unless a key names another functional. The film is modelled by 6 periodic cells, with no surface, which were chosen from 32 for a low energy, a wide gap and few dangling bonds. First the learned potential PET-MAD-S 1.6 quenched 1 from the melt at about 60 K/ps, with springs to keep hot anions from pairing; learned NEP potentials quenched 5 from the melt at about 4 K/ps and a chosen density, with springs against gas molecules, and the learned PET-MAD-S 1.6 annealed those. r²SCAN then aged each by keeping whichever of over 100 local disturbances lowered it, and r²SCAN+rVV10 relaxed it to zero stress. Plain r²SCAN then relaxed its atoms once more. Each site is a random Si atom of a cell. The film only relaxes about the defect, and isn't melted or annealed with it, so an impurity that was there during growth may be bonded otherwise. Our plane-wave PAW DFT code relaxed each charge at fixed volume and spin, first in r²SCAN (500 eV) from distorted starts and from the neighbouring charges' structures, and then in HSE06 (450 eV) from the best of those, at the k-point (¼, ¼, ¼), with Γ too for the band edges. Spin–orbit coupling and zero-point motion are left out. Charged cells have Kumagai and Oba's correction, and vertical levels that of Gake et al., both in our own code, with the film's dielectric constants from perturbation theory in r²SCAN, at Γ in one to three of its cells.", "known_error": "In our tests, mostly on vacancies, H and main-group guests in oxides and nitrides, a site's thermodynamic level in HSE06 moved by 0.05 eV in VASP at the same structures (root mean square), by 0.2 in a cell four times as large, and by 0.2 with 60% more starts, which moved a mean of six sites by 0.1. Most hardly moved, and a few by 1 eV or more. Those starts moved HSE06's vertical levels by 0.4 eV, and formation energies in both HSE06 and r²SCAN by 0.2, apart from two sites in Si₃N₄. Where we compared them, HSE06's gaps of such cells lay from about 1.5 eV under measured ones (SiO₂ and AlN) to about 1 over (Nb₂O₅), so whether a level near an edge is in a real film's gap isn't settled.", "check_against_measurements": "We found no measured level of an identified defect in an amorphous nitride. In HSE06, eleven vertical levels in amorphous oxides were 0.9 eV from measured absorption, photoemission and detrapping energies (root mean square), which misses our bar of 0.6, though an absorption also has the attraction that these leave out. The error in a change was 1.2 eV, against 2.1 for predicting none. HSE06's thermodynamic levels in two silicate glasses failed against redox potentials in melts: under 80% of pairs were in order, and changes were worse than predicting none. A melt compensates each charge and these cells don't, and the errors follow the defect's charge, by about 1 eV for each unit.", "definitions": "A level is the Fermi level at which two relaxed charges are equal in energy, whatever barrier lies between them. A vertical level keeps the atoms of its first charge, and has no attraction between electron and hole. Each method's edges are its own highest filled and lowest empty levels of the same cell with nothing added. They can be tail states, and they and the film's own traps can lie on the miscoordinated atoms that a fast quench leaves. U is the level at which a charge gains an electron less that at which it loses one. It is given only at sites where every carrier is on or beside the defect, and the spin on the Al changes in both steps with no bond between anions made or broken, so its mean needn't be the difference of the mean levels. A carrier counts as spread if under about half of it lies in a sphere of 15 atoms' volume. So small a cell can't hold a shallow, hydrogen-like state. A state with no unpaired electron is spin-restricted. Each method has its own state of each charge, which is the lowest that it found, except that one with a spread carrier has to be 0.7 eV lower to count, and one with a carrier trapped elsewhere 0.5 eV. Charges that weren't tried can be lower, as the film itself can trap further carriers. A bond is any contact within 0.45 Å of the covalent radii's sum that no third atom bridges at over 80°. Formation energies have the Fermi level at the method's own valence edge, and exchange atoms with fcc Al and Si. They leave out what the glass itself gained, where undoing the defect shows a gain. If the Al held all the change, its formal valence would be the charge plus 4. An atom's spin or share is that in its Voronoi cell.", "charges_tried": ["0", "−1"], "site": "5 of 6", "place_angstrom": [4.69, 0.44, 3.59], "bonds_of_the_Si_that_was_there_in_r2scan": "N at 1.70, N at 1.70, N at 1.71, N at 1.77 Å", "the_host_cells_atoms_by_number_of_bonds_in_r2scan": {"N": {"2": 1, "3": 41, "4": 2}, "O": {"2": 22}, "Si": {"4": 43, "5": 1}}, "structure_before_relaxing_made_from_the_r2scan_host": {"lattice_angstrom": [[11.337, 0.254, -0.166], [0.25, 10.984, -0.148], [-0.163, -0.148, 10.613]], "positions_angstrom": {"N1": [8.77, 9.13, 2.86], "N2": [8.17, 6.69, 4.06], "N3": [2.21, 6.44, 2.21], "N4": [10.74, 3.15, 1.56], "N5": [10.92, 9.67, 0.27], "N6": [0.51, 2.91, 10.1], "N7": [9.17, 7.46, 9.51], "N8": [11.46, 5.09, 3.51], "N9": [9.17, 4.62, 10.14], "N10": [5.64, 9.97, 2.73], "N11": [2.77, 4.83, 10.33], "N12": [8.68, 7.69, 6.68], "N13": [3.48, 1.18, 2.65], "N14": [6.34, 8.63, 5.38], "N15": [10.79, 10.63, 2.88], "N16": [7.32, 0.22, 6.13], "N17": [9.13, 4.55, 5.44], "N18": [8.39, 0.29, 0.86], "N19": [7.36, 4.24, 8.06], "N20": [2.13, 9.41, 2.17], "N21": [6.39, 2.25, 1.66], "N22": [6.63, 4.73, 0.22], "N23": [3.69, 10.61, 0.24], "N24": [2.83, 3.4, 8.26], "N25": [6.66, 5.74, 5.85], "N26": [4.66, 9.15, 8.93], "N27": [-0.02, 8.02, 7.86], "N28": [7.24, 9.33, 8.19], "N29": [7.6, 2.59, 5.81], "N30": [10.2, 1.32, 5.37], "N31": [10.31, 1.21, 9.96], "N32": [4.44, 4.2, 2.03], "N33": [9.78, 2.94, 7.61], "N34": [3.45, 2.3, 0.21], "N35": [5.73, 0.41, 10.11], "N36": [-0.3, 5.66, 1.09], "N37": [4.19, 8.08, 0.94], "N38": [4.15, 10.43, 4.59], "N39": [1.0, 0.55, 1.45], "N40": [5.65, 1.64, 4.31], "N41": [7.08, 4.03, 3.27], "N42": [8.21, 1.09, 3.54], "N43": [3.41, 0.74, 8.56], "N44": [2.04, 3.66, 2.07], "O45": [8.64, 6.83, 1.38], "O46": [0.62, 1.98, 3.82], "O47": [2.84, 9.79, 6.75], "O48": [6.75, 6.8, 8.35], "O49": [4.02, 7.91, 3.65], "O50": [6.67, 9.06, 0.22], "O51": [5.06, 2.29, 6.97], "O52": [0.52, 1.46, 7.72], "O53": [2.27, 8.54, 9.3], "O54": [2.73, 1.44, 6.12], "O55": [5.36, 10.58, 6.89], "O56": [0.43, 7.13, 10.02], "O57": [11.25, 7.84, 2.88], "O58": [0.29, 3.57, 5.98], "O59": [11.05, 6.5, 5.73], "O60": [10.46, 8.98, 5.14], "O61": [1.41, 10.69, 4.75], "O62": [4.72, 5.31, 7.98], "O63": [9.66, 9.9, 8.8], "O64": [2.25, 6.2, 8.05], "O65": [7.69, 2.3, 9.94], "O66": [6.42, 7.59, 2.35], "Si67": [3.5, 2.73, 1.89], "Si68": [10.39, 7.86, 6.36], "Si69": [8.01, 7.57, 2.63], "Si70": [0.58, 3.35, 2.93], "Si71": [7.11, 1.43, 0.35], "Si72": [10.76, 5.04, 5.11], "Si73": [2.3, 3.22, 9.9], "Si74": [8.93, 10.81, 2.35], "Si75": [6.29, 5.47, 7.53], "Si76": [9.74, 10.73, 10.17], "Si77": [7.59, 3.95, 9.79], "Si78": [2.58, -0.01, 1.77], "Si79": [3.08, 7.94, 2.29], "Si80": [6.16, 4.05, 1.64], "Si81": [10.33, 8.99, 3.55], "Si82": [6.17, 1.63, 5.98], "Si83": [8.44, 3.68, 6.85], "Si84": [0.15, 1.75, 0.7], "Si85": [1.32, 7.36, 8.69], "Si86": [10.75, 4.36, 0.34], "Si87": [8.49, 1.17, 5.27], "Si88": [0.49, 6.15, 2.53], "Si89": [9.52, 6.41, 0.11], "Si90": [6.78, 9.85, 6.6], "Si91": [10.94, 2.48, 6.42], "Si92": [6.19, 9.74, 9.46], "Si93": [2.82, 10.85, 5.51], "Si94": [10.83, 2.22, 8.73], "Si95": [7.42, 7.27, 5.51], "Si96": [6.92, 2.29, 3.3], "Si97": [4.01, 0.77, 10.15], "Si98": [7.69, 5.04, 4.53], "Si99": [-0.05, 0.58, 4.32], "Si100": [3.54, 8.89, 10.19], "Si101": [3.5, 2.04, 7.45], "Si102": [8.02, 7.8, 8.29], "Si103": [5.09, 9.05, 4.19], "Si104": [0.59, 9.96, 1.65], "Si105": [10.56, 8.5, 9.36], "Si106": [3.0, 5.06, 1.48], "Si107": [4.04, 10.19, 7.76], "Si108": [3.27, 5.05, 8.63], "Si109": [5.71, 8.76, 1.49], "Al110": [4.69, 0.44, 3.59]}}, "gap_in_hse06_ev": 4.71, "gap_in_r2scan_ev": 3.81, "levels": [{"charges": "0/−1", "above_valence_edge_in_hse06_ev": 0.73, "below_conduction_edge_in_hse06_ev": 3.98, "above_valence_edge_in_r2scan_ev": 0.17, "notes_on_hse06": ["Here a carrier lies mainly on the film's atoms beyond the defect's first neighbours at charge 0, in a trap that the film has anyway or that the defect made."]}], "states_in_hse06": [{"charge": "0", "unpaired_electrons": 1, "carriers": "some trapped elsewhere in the film", "lowest_of_the_charges_tried_at_fermi_levels": "below 0.73 eV", "formation_energy_in_r2scan_ev": 1.38, "bonds_of_the_added_Al": "N at 1.80, N at 1.80, N at 1.82, N at 1.88 Å", "atoms_with_most_spin": [{"atom": "N22", "spin": 0.84, "from_the_added_atom_angstrom": 5.8, "bonds": "Si at 1.74, Si at 1.75 Å"}], "other_minima": [{"uncorrected_energy_over_this_in_hse06_ev": 0.72, "unpaired_electrons": 1, "carriers": "on or beside the defect"}], "unpaired_electrons_tried_in_either_method": [1], "starts": {"HSE06": 3, "r²SCAN": 8}, "largest_force_ev_per_angstrom": 0.012, "relaxed_positions_of_atoms_that_moved_over_0.15_angstrom": {"O66": [6.45, 7.45, 2.24]}}, {"charge": "−1", "unpaired_electrons": 0, "lowest_of_the_charges_tried_at_fermi_levels": "above 0.73 eV", "formation_energy_in_r2scan_ev": 1.55, "correction_included_in_hse06_ev": 0.29, "bonds_of_the_added_Al": "N at 1.80, N at 1.80, N at 1.82, N at 1.88 Å", "unpaired_electrons_tried_in_either_method": [0], "starts": {"HSE06": 1, "r²SCAN": 7}, "largest_force_ev_per_angstrom": 0.037, "relaxed_positions_of_atoms_that_moved_over_0.15_angstrom": {"O66": [6.46, 7.46, 2.24]}}]}